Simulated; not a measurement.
{"formula": "CsSnF5", "space_group": "P4/mmm", "property": "refractive index and optical absorption", "method": {"name": "r²SCAN by independent particles, moved to HSE06's gap, without excitons, local fields, phonons or spin–orbit coupling", "program": "dft", "known_error": "In our tests on 54 crystals with direct gaps over 1.2 eV, it missed the refractive index measured below the gap by 3% on average, while Abbe numbers were about a quarter too high, and absorption near the edge was often only half the measured."}, "notes": ["The onsets rest on HSE06's gap, which is too narrow in such halides, and leave out excitons, which lower a real edge and so take back part of that error. In our tests on five, that gap lay from 1.5 eV under the measured edge of absorption to 0.3 above it.", "The remaining notes are on the crystal's structure and ground state.", "The gap of a halide in r²SCAN is typically 25 to 35% too narrow, by our tests."], "caution": "The crystal's structure or ground state is in some doubt; see the notes after the results.", "structure": {"cell": {"a": 5.974, "c": 4.126}, "sites": [["Cs", "1a", 0, 0, 0], ["Sn", "1d", 0.5, 0.5, 0.5], ["F", "1c", 0.5, 0.5, 0], ["F", "4k", 0.2703, 0.2703, 0.5]], "relaxed_in": "r²SCAN", "starting_structure": "a calculated one from the Alexandria database"}, "values": {"refractive_index_at_long_wavelengths": 1.41, "electronic_permittivity": 1.98, "refractive_index_at_589_nm": 1.42, "refractive_index_at_589_nm_by_polarisation": {"across c": 1.42, "along c": 1.41}, "birefringence_at_long_wavelengths": 0.007, "birefringence_at_589_nm": 0.007, "abbe_number": 82, "onset_of_direct_absorption_at_1_per_μm_eV": 7.67, "onset_above_band_gap_eV": 0.59, "onset_of_direct_absorption_at_10_per_μm_eV": 8.11, "direct_absorption_at_589_nm_per_μm": 0, "efficiency_of_an_ideal_solar_cell_0.5_μm_thick_by_direct_absorption_percent": 0.0}, "ground_state": {"method": "r²SCAN", "program": "dft", "energy_above_hull_meV_per_atom": 9, "magnetic_order": "none"}, "notes_on_the_results": {"notes": ["Every transition is moved up by 1.43 eV, which makes the least direct gap 7.09 eV, as in HSE06. That is also its band gap, to within 0.02 eV.", "The transition across r²SCAN's least direct gap, at Γ, is forbidden or nearly so: its Kane energy 2|p|²/m is under 0.01 eV. The first transition at that point whose mean Kane energy is 1 eV or more lies 0.57 eV higher.", "Direct absorption that is under 1 per μm, but can still matter in a thick piece, begins at the least direct gap of 7.09 eV.", "Some polarisation reaches 1 per μm at 7.66 eV, and at 7.82 eV all of them do, a spread of 0.16 eV. By axis, it is first reached at 7.66 eV across c and 7.82 eV along c.", "Up to 14 eV, the mean ε₂, smoothed by 0.1 eV, has peaks of 1.1 at 9.5 eV, 0.90 at 11.0 eV and 1.9 at 13.2 eV.", "The remaining notes are on the crystal's structure and ground state.", "The crystal lies 9 meV per atom above another structure of this formula, one from our own calculations in space group Cc."]}, "run_times": {"this_property": ["HSE06 single point with band energies (7 atoms, 54 k-points, bands at 4 k-points): 7 s on 16 vCPUs (Intel Xeon Platinum 8259CL).", "r²SCAN single point with independent-particle optics (7 atoms, 175 k-points, 60 bands, k·p interpolation between the k-points): 26 s on 4 vCPUs (AMD EPYC).", "r²SCAN single point with independent-particle optics (7 atoms, 175 k-points, 1 k-point for the optics, 19 empty bands): 4 s on 4 vCPUs (AMD EPYC).", "Together these used 3.9 vCPU-minutes."]}}